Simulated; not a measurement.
{"material": "amorphous Sc₀.₇Zr₀.₃O₁N₀.₄₃ on Ge", "family": "amorphous insulators on silicon, germanium and other cubic channels", "design": {"channel": "Ge", "host": "Sc", "guest": "Zr", "share": 0.3, "nitrogen": 0.3}, "what": "one cell of amorphous Sc₀.₇Zr₀.₃O₁N₀.₄₃", "formula": "Sc31Zr13N19O44", "method": "Quenched from the melt with the learned potential PET-MAD, which also gave the vibrations, and relaxed with its cell in r²SCAN (our DFT code). The gap with vibrations is from one snapshot, so its difference from the gap at rest is noisy. A gap is at Γ. It passes over one filled level for every 20 anions, and up to as many empty ones that are spread over fewer than ten atoms. The optical permittivity is from r²SCAN in VASP.", "check_against_measurements": {"summary": "This method failed its check, against internal photoemission from one group on 12 channels and photoemission from seven groups on silicon. Between channels, a change in the insulator's conduction edge over the channel's valence edge was 0.68 eV off (root mean square), where 0.5 was allowed and predicting no change gives 0.70. A change of insulator was 0.69 eV off for electrons, against 0.64, and 0.87 for holes, against 0.92. Without silica, both were about twice as far off as predicting no change. Against internal photoemission, the conduction edges of insulators other than silica lay 0.5 eV too low on silicon, on average, and 0.5 eV too high on germanium. Barriers for holes were 0.7 eV too high on average, and Al₂O₃'s and HfO₂'s on silicon 0.9 to 2.3 eV too high. Nine of the alloy channels weren't compared, SiGe among them. The channel's gap, which the barrier for electrons subtracts, is unchecked, as are the density, the permittivity and the bonds.", "properties": {}}, "caveats": ["By our own rule, a cell is partly crystallised if its cations' strongest Bragg peak is over half a perfect crystal's. Glassy ones have 0.15 to 0.4 of it, and some lie between.", "The hybrid's gaps of these glasses can miss those of real films by about 2 eV either way. Silica's is 9.9 eV against a measured 8.9 (Afanas'ev and Stesmans, 2000)."], "quench_ps": 13.8, "partly_crystallised": false, "density_g_cm3": 4.275, "optical_permittivity_zz": 5.27, "gap_ev": {"r2scan": 2.741, "hse06": 3.568, "dielectric_dependent_pbe0": 3.841, "dielectric_dependent_pbe0_with_vibrations": 3.635}, "cations": {"Sc": {"anions_around": 5.677, "median_bond_angstrom": 2.129}, "Zr": {"anions_around": 6.154, "median_bond_angstrom": 2.156}}, "largest_force_left_ev_angstrom": 0.037, "structure_from_learned_potential": {"lattice_angstrom": [[11.139, 0.0, 0.0], [0.0, 11.139, 0.0], [0.0, 0.0, 11.139]], "sites_fractional": [["Sc", 0.0411, 0.1232, 0.6007], ["Sc", 0.2168, 0.4809, 0.4872], ["Sc", 0.4619, 0.3581, 0.704], ["Zr", 0.8174, 0.8311, 0.2202], ["N", 0.3358, 0.3518, 0.4002], ["Zr", 0.3055, 0.776, 0.998], ["Zr", 0.5346, 0.8163, 0.1519], ["Sc", 0.7969, 0.8131, 0.9229], ["N", 0.6656, 0.985, 0.5327], ["O", 0.9238, 0.9048, 0.7978], ["O", 0.3256, 0.1343, 0.9964], ["Zr", 0.4112, 0.4597, 0.2683], ["O", 0.7292, 0.14, 0.2604], ["Zr", 0.1827, 0.5126, 0.0822], ["N", 0.6654, 0.8883, 0.7993], ["O", 0.0342, 0.523, 0.4344], ["O", 0.6505, 0.78, 0.3129], ["O", 0.9192, 0.9844, 0.5547], ["O", 0.6745, 0.216, 0.7559], ["Sc", 0.9881, 0.295, 0.116], ["Zr", 0.2593, 0.6083, 0.782], ["Sc", 0.5196, 0.5378, 0.9803], ["N", 0.9972, 0.2176, 0.7651], ["N", 0.3308, 0.4815, 0.6464], ["O", 0.2888, 0.2545, 0.7807], ["Zr", 0.7852, 0.0818, 0.4281], ["Sc", 0.253, 0.8098, 0.5369], ["Sc", 0.1954, 0.2887, 0.2924], ["O", 0.878, 0.2077, 0.5359], ["Sc", 0.2849, 0.0733, 0.7924], ["Sc", 0.4842, 0.8106, 0.7769], ["N", 0.196, 0.8811, 0.114], ["N", 0.3027, 0.6455, 0.4426], ["N", 0.5069, 0.3047, 0.233], ["N", 0.8815, 0.9718, 0.3108], ["O", 0.476, 0.0736, 0.3219], ["Sc", 0.323, 0.3147, 0.9571], ["O", 0.6649, 0.4347, 0.0617], ["O", 0.0658, 0.7722, 0.596], ["Sc", 0.7301, 0.5594, 0.731], ["Sc", 0.5375, 0.8745, 0.4506], ["O", 0.5207, 0.7533, 0.5941], ["N", 0.1691, 0.8738, 0.3833], ["O", 0.142, 0.0025, 0.8924], ["Sc", 0.9599, 0.3567, 0.4583], ["Sc", 0.2338, 0.7364, 0.2757], ["O", 0.2044, 0.4534, 0.8939], ["Sc", 0.6931, 0.3126, 0.2375], ["O", 0.9072, 0.7216, 0.3678], ["N", 0.8489, 0.4473, 0.6032], ["Sc", 0.7886, 0.8814, 0.6588], ["O", 0.3717, 0.4458, 0.0739], ["O", 0.4504, 0.0058, 0.7749], ["O", 0.7986, 0.4089, 0.8528], ["O", 0.9113, 0.6712, 0.9328], ["Sc", 0.5746, 0.0811, 0.6679], ["Sc", 0.5987, 0.9919, 0.9429], ["O", 0.504, 0.3633, 0.8868], ["O", 0.5527, 0.6342, 0.1389], ["O", 0.311, 0.6526, 0.1279], ["N", 0.1549, 0.7229, 0.8995], ["Zr", 0.8217, 0.534, 0.0029], ["Zr", 0.1764, 0.0521, 0.0742], ["Sc", 0.4825, 0.231, 0.4167], ["O", 0.9843, 0.4733, 0.084], ["Sc", 0.9956, 0.8697, 0.4324], ["Sc", 0.9542, 0.5729, 0.2749], ["N", 0.9058, 0.8894, 0.0607], ["O", 0.5706, 0.157, 0.0251], ["O", 0.6843, 0.6233, 0.9023], ["O", 0.8098, 0.2711, 0.0887], ["O", 0.3816, 0.9396, 0.5051], ["Sc", 0.1042, 0.8553, 0.7598], ["O", 0.4078, 0.8421, 0.2811], ["Sc", 0.0396, 0.7717, 0.0405], ["Sc", 0.3111, 0.984, 0.3434], ["O", 0.2569, 0.1255, 0.2333], ["Sc", 0.4512, 0.1494, 0.1602], ["N", 0.5909, 0.4815, 0.6408], ["Sc", 0.8176, 0.0672, 0.1188], ["O", 0.0023, 0.1196, 0.0621], ["N", 0.5515, 0.5247, 0.3888], ["N", 0.1151, 0.2976, 0.5465], ["O", 0.1715, 0.3124, 0.0904], ["Sc", 0.9668, 0.615, 0.5827], ["O", 0.2886, 0.789, 0.7156], ["O", 0.0104, 0.2933, 0.2921], ["Sc", 0.6889, 0.4334, 0.4888], ["O", 0.8149, 0.6399, 0.1596], ["O", 0.7831, 0.1018, 0.9341], ["O", 0.1685, 0.0099, 0.6626], ["N", 0.6806, 0.9156, 0.0992], ["Zr", 0.1399, 0.3532, 0.7212], ["O", 0.6642, 0.2674, 0.4348], ["N", 0.4119, 0.6489, 0.8716], ["Sc", 0.9559, 0.0636, 0.8869], ["O", 0.2092, 0.4723, 0.2575], ["O", 0.8138, 0.7001, 0.65], ["Sc", 0.669, 0.6018, 0.272], ["O", 0.0827, 0.6603, 0.1799], ["O", 0.0952, 0.5278, 0.6794], ["N", 0.4617, 0.8727, 0.9879], ["Zr", 0.6768, 0.2767, 0.9462], ["O", 0.473, 0.2092, 0.6002], ["Zr", 0.8358, 0.2931, 0.7043], ["Zr", 0.4606, 0.5891, 0.5425], ["O", 0.7956, 0.4589, 0.3264]]}, "structure_after_r2scan": {"lattice_angstrom": [[11.181, -0.168, -0.109], [-0.168, 11.178, -0.056], [-0.109, -0.056, 11.036]], "sites_fractional": [["Sc", 0.0406, 0.1225, 0.5993], ["Sc", 0.2131, 0.4893, 0.4811], ["Sc", 0.4559, 0.3521, 0.704], ["Zr", 0.8211, 0.8323, 0.2213], ["N", 0.3405, 0.356, 0.3992], ["Zr", 0.2997, 0.7849, 0.9999], ["Zr", 0.5368, 0.8141, 0.1507], ["Sc", 0.7949, 0.8133, 0.9252], ["N", 0.6646, 0.98, 0.5309], ["O", 0.9216, 0.9019, 0.7983], ["O", 0.3217, 0.1377, 0.9997], ["Zr", 0.4152, 0.4598, 0.2661], ["O", 0.7331, 0.1396, 0.2613], ["Zr", 0.1835, 0.5157, 0.0831], ["N", 0.6652, 0.8835, 0.7987], ["O", 0.0311, 0.5237, 0.4333], ["O", 0.6546, 0.7807, 0.312], ["O", 0.9182, 0.9832, 0.5585], ["O", 0.6722, 0.2121, 0.7537], ["Sc", 0.9882, 0.2976, 0.1098], ["Zr", 0.2562, 0.6094, 0.7828], ["Sc", 0.5211, 0.5359, 0.976], ["N", 0.999, 0.2179, 0.7611], ["N", 0.3242, 0.4736, 0.6478], ["O", 0.2868, 0.2524, 0.7794], ["Zr", 0.7858, 0.0766, 0.428], ["Sc", 0.2565, 0.8179, 0.5451], ["Sc", 0.1917, 0.2898, 0.2996], ["O", 0.8775, 0.2062, 0.5346], ["Sc", 0.2869, 0.0717, 0.7949], ["Sc", 0.483, 0.8065, 0.783], ["N", 0.2009, 0.8842, 0.1201], ["N", 0.301, 0.6537, 0.4527], ["N", 0.5097, 0.3101, 0.2296], ["N", 0.8872, 0.9738, 0.3135], ["O", 0.4745, 0.0801, 0.3146], ["Sc", 0.3163, 0.3184, 0.9579], ["O", 0.6675, 0.433, 0.0609], ["O", 0.066, 0.7728, 0.598], ["Sc", 0.7307, 0.5567, 0.7321], ["Sc", 0.5372, 0.8615, 0.4512], ["O", 0.52, 0.7493, 0.5987], ["N", 0.1725, 0.875, 0.3876], ["O", 0.1422, 0.9989, 0.894], ["Sc", 0.9565, 0.3546, 0.4542], ["Sc", 0.2376, 0.7352, 0.2811], ["O", 0.2024, 0.4537, 0.8924], ["Sc", 0.6967, 0.3108, 0.2356], ["O", 0.9098, 0.7233, 0.3683], ["N", 0.8479, 0.4452, 0.6028], ["Sc", 0.7844, 0.8758, 0.6579], ["O", 0.3702, 0.4523, 0.0725], ["O", 0.4543, 0.0104, 0.7836], ["O", 0.8, 0.4061, 0.8528], ["O", 0.9073, 0.6722, 0.9294], ["Sc", 0.5674, 0.0768, 0.6606], ["Sc", 0.6001, 0.9916, 0.9391], ["O", 0.5011, 0.3589, 0.8891], ["O", 0.5534, 0.6325, 0.1368], ["O", 0.3118, 0.6601, 0.1272], ["N", 0.1507, 0.7162, 0.9027], ["Zr", 0.8218, 0.5323, 0.002], ["Zr", 0.1724, 0.0528, 0.0783], ["Sc", 0.4826, 0.2339, 0.4147], ["O", 0.9854, 0.4763, 0.0815], ["Sc", 0.9998, 0.8702, 0.4378], ["Sc", 0.9535, 0.5745, 0.2739], ["N", 0.9112, 0.8899, 0.0631], ["O", 0.5765, 0.1535, 0.029], ["O", 0.6829, 0.6173, 0.9017], ["O", 0.8095, 0.2701, 0.0863], ["O", 0.3904, 0.9424, 0.5073], ["Sc", 0.0999, 0.8544, 0.7634], ["O", 0.4145, 0.8422, 0.2845], ["Sc", 0.036, 0.7666, 0.0423], ["Sc", 0.3163, 0.984, 0.342], ["O", 0.2512, 0.1283, 0.2397], ["Sc", 0.4488, 0.1544, 0.1545], ["N", 0.5875, 0.4776, 0.6421], ["Sc", 0.8193, 0.0672, 0.1188], ["O", 0.0019, 0.1214, 0.0605], ["N", 0.5511, 0.5344, 0.3905], ["N", 0.1159, 0.2967, 0.5337], ["O", 0.1719, 0.3168, 0.0923], ["Sc", 0.9653, 0.6134, 0.582], ["O", 0.2883, 0.797, 0.728], ["O", 0.0056, 0.2987, 0.2872], ["Sc", 0.6877, 0.4375, 0.4877], ["O", 0.8181, 0.6422, 0.1583], ["O", 0.7847, 0.0968, 0.9314], ["O", 0.168, 0.0091, 0.662], ["N", 0.6859, 0.91, 0.0958], ["Zr", 0.1468, 0.3555, 0.7112], ["O", 0.6622, 0.2721, 0.4348], ["N", 0.414, 0.6454, 0.867], ["Sc", 0.9541, 0.0631, 0.885], ["O", 0.2116, 0.4777, 0.2621], ["O", 0.8125, 0.6956, 0.6465], ["Sc", 0.6704, 0.6036, 0.2706], ["O", 0.086, 0.6611, 0.1835], ["O", 0.0979, 0.5278, 0.6728], ["N", 0.464, 0.8695, 0.9865], ["Zr", 0.6741, 0.2761, 0.9432], ["O", 0.4678, 0.2045, 0.5969], ["Zr", 0.8353, 0.291, 0.7034], ["Zr", 0.4597, 0.5842, 0.5476], ["O", 0.7925, 0.4616, 0.3249]]}, "run_times": ["r²SCAN and HSE06 on the channel's crystal in our DFT code (8 atoms): 44 s on 16 vCPUs (Intel Xeon).", "melt, quench and vibrations of the glass with PET-MAD, 6 runs (107 atoms): 823 to 3,523 s each on 4 vCPUs (AMD EPYC, Intel Xeon).", "r²SCAN relaxation of the glass in our DFT code, 6 runs (107 atoms): 228 to 383 s each on 16 vCPUs (AMD EPYC, Intel Xeon).", "levels of the glass in our DFT code, once with HSE06 and twice with dielectric-dependent PBE0, 6 runs (107 atoms): 353 to 442 s each on 16 vCPUs (AMD EPYC, Intel Xeon).", "melt and quench of the insulator on the channel with PET-MAD, 10 runs (231 atoms): 633 to 2,137 s each on 16 vCPUs (AMD EPYC, Intel Xeon).", "r²SCAN relaxation of the stack in our DFT code, 10 runs (231 atoms): 334 to 1,111 s each on 16 vCPUs (AMD EPYC, Intel Xeon)."]}